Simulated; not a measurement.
{"formula": "Y4Ta2Ga3C3", "space_group": "C2/c", "property": "relaxed structure and formation energy", "method": {"name": "r²SCAN", "program": "dft", "known_error": "On alloys and other crystals with few anions or none in our tests, it missed measured formation enthalpies by 0.05 eV per atom and volumes by 1.5% on average. Its competing phases and elements may have used any of our builds. Put on one zero, their energies agreed within 0.13 meV per atom in nine of ten, but about one magnetic run in fifty ended in another state."}, "notes": ["A learned potential took the relaxation's first steps, and DFT finished it. No distortion of lower symmetry was looked for, except any that an order of spins or orbitals brings, so the crystal may be unstable against one.", "The values with spin–orbit coupling rest on a further run, with no atom moved. All the others leave it out.", "The hull is built from a list of measured and predicted phases of these elements, in the same method. Most of those were relaxed by a learned potential and then loosely by DFT, which in a few left the potential's cell as it was.", "In our tests the cohesive energies of 22 transition metals missed by 0.4 eV per atom on average, and a compound carries its elements' errors in proportion.", "The states at the Fermi level are averaged over about 0.1 eV.", "A label such as Y1 counts that element's sites, in the structure's order.", "Our list of phases has no other structure of this formula, so none was compared."], "values": {"formation_energy_eV_per_atom": -0.67, "energy_above_hull_meV_per_atom": 46, "cohesive_energy_eV_per_atom": 5.98, "band_gap_eV": 0.0, "states_at_fermi_level_per_eV_per_atom": 0.28, "unenhanced_sommerfeld_coefficient_mJ_per_K2_per_mol_of_atoms": 0.66, "density_g_per_cm3": 7.39, "volume_Å3_per_atom": 18.03, "magnetic_order": "none", "formation_energy_with_spin_orbit_eV_per_atom": -0.67, "band_gap_with_spin_orbit_eV": 0.0, "states_at_fermi_level_with_spin_orbit_per_eV_per_atom": 0.28, "dimensions_of_bonding": 3, "is_polar": false, "nearest_neighbours_Å": {"Ta–C": 2.13, "Y–C": 2.5, "Ga–Ga": 2.57}, "neighbours": {"Y1 and Y2": "3 C at 2.50 to 2.58 Å, 3 Ga at 3.02 to 3.10 Å, 4 Ta at 3.21 to 3.59 Å and 5 Y at 3.40 to 3.56 Å", "Ta": "3 C (2 at 2.13 and 1 at 2.18 Å), 3 Ga (2 at 2.85 and 1 at 2.89 Å), 1 Ta at 2.97 Å and 8 Y at 3.21 to 3.59 Å", "Ga1 and Ga2": "2 Ga at 2.57 Å (60° apart), 2 Ta at 2.85 to 2.89 Å and 4 Y at 3.02 to 3.10 Å", "C1": "2 Ta at 2.18 Å (180° apart) and 4 Y (2 at 2.50 and 2 at 2.51 Å) [CTa₂Y₄ octahedron, angles 86 to 94°]", "C2": "2 Ta at 2.13 Å (88° apart) and 4 Y (2 at 2.50, 1 at 2.57 and 1 at 2.58 Å) [CTa₂Y₄ octahedron, angles 84 to 101°]"}, "lowest_mixture_of_other_formulas": [{"formula": "YGa", "space_group": "Cmcm", "share_of_atoms": 0.5, "formation_energy_eV_per_atom": -0.764, "structure_is_from": "the Materials Project"}, {"formula": "YTa2C3", "space_group": "P-3m1", "share_of_atoms": 0.5, "formation_energy_eV_per_atom": -0.668, "structure_is_from": "our own calculations"}], "energy_above_that_mixture_meV_per_atom": 46}, "structure": {"cell": {"a": 10.355, "b": 6, "c": 14.399, "beta": 104.64}, "sites": [["Y", "8f", 0.1198, 0.0748, 0.1053], ["Y", "8f", 0.2086, 0.0898, 0.3948], ["Ta", "8f", 0.0635, 0.4111, 0.926], ["Ga", "4e", 0, 0.8312, 0.25], ["Ga", "8f", 0.1234, 0.4611, 0.2477], ["C", "4c", 0.25, 0.25, 0], ["C", "8f", 0.0736, 0.279, 0.4999]], "relaxed_in": "r²SCAN", "before_relaxation": {"source": "a calculated one from the Open Quantum Materials Database", "space_group": "C2/c", "cell": {"a": 10.353, "b": 6.001, "c": 14.535, "beta": 104.43}, "sites": [["Y", "8f", 0.119, 0.074, 0.104], ["Y", "8f", 0.2093, 0.0892, 0.3959], ["Ta", "8f", 0.0636, 0.4112, 0.9261], ["Ga", "4e", 0, 0.8342, 0.25], ["Ga", "8f", 0.1259, 0.4568, 0.2477], ["C", "4c", 0.25, 0.25, 0], ["C", "8f", 0.0742, 0.2773, 0.5]]}}, "notes_on_the_results": {"notes": ["Through its 3 C, each Y shares edges with 2 Y and 1 Ta, and corners with 5 Y (Y–C–Y 84 to 180°) and 4 Ta. Through its 3 C, Ta shares edges with 2 Y and 1 Ta, and corners with 8 Y and 1 Ta (Ta–C–Ta 180°). That count leaves out Ga.", "The formation energy is relative to hcp Y (ferromagnetic in r²SCAN, unlike the real metal; the moments lower that metal by about 40 meV per Y atom), bcc Ta, α-Ga and graphite.", "No lower state came from starting with parallel spins."]}, "run_times": {"relaxation_and_ground_state": ["The learned potential PET-MAD, first guess at the structure, which DFT may not use (24 atoms): 19 s on 4 vCPUs (AMD EPYC).", "r²SCAN single point, 5 runs (24 atoms): from 12 s (100 k-points, spin-polarised, light settings) to 40 s (243 k-points) on 16 vCPUs, summing to 2.0 min.", "r²SCAN relaxation (24 atoms, 90 k-points, 5 steps): 48 s on 16 vCPUs (Intel Xeon).", "r²SCAN single point with band energies (24 atoms, 120 k-points, bands at 164 k-points): 53 s on 16 vCPUs (Intel Xeon).", "r²SCAN single point with density of states (24 atoms, 50 k-points, 400-point k-mesh for the density of states): 49 s on 16 vCPUs (Intel Xeon).", "r²SCAN+SOC single point with density of states (24 atoms, 50 k-points, 400-point k-mesh for the density of states): 81 s on 16 vCPUs (Intel Xeon).", "Together these used 95 vCPU-minutes."]}}